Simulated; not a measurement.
{"formula": "Fr2NaTlF6", "space_group": "Fm-3m", "property": "refractive index and optical absorption", "method": {"name": "r²SCAN with spin–orbit coupling, by independent particles, with the shift that would give HSE06's gap without the coupling, and without excitons, local fields or phonons", "program": "dft", "known_error": "In our tests it missed 15 measured gaps of compounds of Tl, Pb or Bi by 0.4 eV on average, mostly too low, and eight refractive indices were 4% too high."}, "notes": ["Each transition is smeared by 0.1 eV, which limits how well an onset is placed.", "The remaining notes are on the crystal's structure and ground state.", "Nearly all the compounds of Fr from which the hull is built are copies of like elements' compounds, so a missing competing phase is likelier than usual.", "The gap of a halide in r²SCAN is typically 25 to 35% too narrow, by our tests.", "With spin–orbit coupling a gap in r²SCAN is usually too narrow, so it needn't be nearer the real one than the gap without."], "values": {"refractive_index_at_long_wavelengths": 1.6, "electronic_permittivity": 2.55, "refractive_index_at_589_nm": 1.61, "abbe_number": 54, "onset_of_direct_absorption_at_1_per_μm_eV": 5.3, "onset_above_band_gap_eV": 0.16, "onset_of_direct_absorption_at_10_per_μm_eV": 6.04, "direct_absorption_at_589_nm_per_μm": 0, "efficiency_of_an_ideal_solar_cell_0.5_μm_thick_by_direct_absorption_percent": 0.0}, "structure": {"cell": {"a": 9.101}, "sites": [["Fr", "8c", 0.25, 0.25, 0.25], ["Na", "4a", 0, 0, 0], ["Tl", "4b", 0.5, 0.5, 0.5], ["F", "24e", 0.2597, 0, 0]], "relaxed_in": "r²SCAN", "starting_structure": "a guess, made by putting other elements into another crystal's structure, with its cell estimated from like compounds, by learned potentials and a fit to DFT's volumes"}, "ground_state": {"method": "r²SCAN", "program": "dft", "energy_above_hull_meV_per_atom": 0, "magnetic_order": "none"}, "notes_on_the_results": {"notes": ["Every transition is moved up by 1.24 eV, which without the coupling would make the least direct gap 5.51 eV, as in HSE06. The coupling narrows r²SCAN's least direct gap by 0.38 eV, to 3.89 eV, which the shift makes 5.13 eV. It narrows r²SCAN's band gap by 0.38 eV, and the same change turns the 5.51 eV in HSE06 into 5.13 eV.", "Up to 12 eV, the mean ε₂, smoothed by 0.1 eV, has 5 peaks, of which the lowest in energy and the most prominent are 0.86 at 6.3 eV, 1.8 at 8.5 eV, 2.0 at 10.4 eV and 2.6 at 11.6 eV.", "Without the coupling, by the same functional and shift, absorption would reach 1 per μm at 5.65 eV, which is 0.14 eV above its band gap of 5.51 eV; the index at 589 nm would be 1.61; the Abbe number would be 57.1; a film's efficiency would be 0.0%.", "HSE06's own gap with the coupling is 5.01 eV, where this spectrum takes 5.13."]}, "run_times": {"this_property": ["r²SCAN single point (10 atoms, 4×4×4 k-mesh): 3 s on 4 vCPUs (AMD EPYC).", "HSE06 single point with band energies (10 atoms, 3×3×3 k-mesh, bands at 3 k-points): 7 s on 16 vCPUs (Intel Xeon).", "r²SCAN+SOC single point with band energies (10 atoms, 4×4×4 k-mesh, with a search for the band edges over many further k-points): 33 s on 16 vCPUs (Intel Xeon).", "r²SCAN+SOC single point with independent-particle optics (10 atoms, 5×5×5 k-mesh, 30×30×30 k-mesh for the optics, 76 empty bands): 29 min on 32 vCPUs (Intel Xeon).", "r²SCAN single point with independent-particle optics (10 atoms, 5×5×5 k-mesh, 30×30×30 k-mesh for the optics, 38 empty bands): 2.9 min on 16 vCPUs (Intel Xeon).", "r²SCAN single point with independent-particle optics (10 atoms, 5×5×5 k-mesh, 38 empty bands, k·p interpolation between the k-points): 23 s on 4 vCPUs (AMD EPYC).", "Together these used 16 vCPU-hours."]}}